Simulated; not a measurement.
{"formula": "LaOsSi3", "space_group": "I4mm", "property": "optical response and colour of a metal", "method": {"name": "r²SCAN", "program": "dft", "known_error": "In our tests on 21 metals, its reflectance near 633 nm missed the measured one by 4 percentage points in the median, but by 19 to 28 in copper, TiN and AuAl₂, and in an earlier test by 38 in VN."}, "notes": ["The spectrum is that of independent particles, without local fields or spin–orbit coupling. The free electrons' damping isn't calculated, but taken as 0.1 eV. The transitions between bands are smeared by 0.1 eV, and their lifetimes, which would smooth peaks and dips, are left out.", "A reflectance is a flat surface's at normal incidence, and the colour is that of its mirror reflection in daylight. They and ε are means over polarisations. The film is free-standing and has that mean ε, and the sunlight is AM1.5G. The sphere is far smaller than the wavelength, and a value for a range is a mean over photon energy.", "r²SCAN misplaces the f levels of La, so the transitions from or to them are unreliable.", "The lowest plasmon is taken as the first energy at which ε₁ rises through zero with an ε₂ under 2, or under 5 if that zero is sharp. The strongest peak of energy loss can lie far higher. Over 8 eV ε₁ often grazes zero, so the plasmon can be many eV wide, and another zero could have counted. Its energy hasn't been tested against measurement."], "structure": {"cell": {"a": 4.284, "c": 9.995}, "sites": [["La", "2a", 0, 0, 0], ["Os", "2a", 0, 0, 0.3427], ["Si", "2a", 0, 0, 0.5785], ["Si", "4b", 0, 0.5, 0.2379]], "relaxed_in": "r²SCAN", "starting_structure": "a calculated one from the Materials Project"}, "values": {"unscreened_plasma_energy_of_free_electrons_eV": 4.12, "least_unscreened_plasma_energy_over_polarisations_eV": 3.64, "polarisation_of_plasmon_and_onset": "along c", "lowest_plasmon_eV": 15.95, "interband_onset_eV": null, "reflectance_percent": {"450 nm": 50, "550 nm": 55, "633 nm": 54, "650 nm": 54}, "permittivity_at_633_nm": {"ε1": 2.9, "ε2": 27}, "interband_ε2": {"0.5 eV": 9.8, "0.75 eV": 17, "1 eV": 37, "1.25 eV": 25, "1.5 eV": 24, "2 eV": 26, "3 eV": 14, "5 eV": 11}, "colour_CIELAB": {"L*": 79, "a*": -1, "b*": 4, "C*": 5}, "sunlight_absorbed_by_an_opaque_piece_percent": 45, "daylight_through_a_10_nm_film_percent": 20, "width_of_hyperbolic_range_eV": 0.0, "absorption_of_a_small_sphere_in_water_um2_per_um3": {"400 to 700 nm": 14, "700 to 1350 nm": 4.4}, "mean_interband_ε2_from_800_to_2500_nm": 24}, "ground_state": {"method": "r²SCAN", "program": "dft", "energy_above_hull_meV_per_atom": 3, "magnetic_order": "none"}, "notes_on_the_results": {"notes": ["The free electrons' plasma energy is 4.12 eV (3.6 across c and 5.0 along c). The plasmon is given for light polarised along c, where the crystal conducts best. That polarisation's ε₁ first rises through zero at 0.77 eV, but with an ε₂ of 29 that is too damped to count as a plasmon. The lowest zero that is sharp, or has little loss, is the plasmon at 15.95 eV.", "Up to 8 eV, the mean ε₂ of the transitions between bands has local peaks of 37 at 1.0 eV, 32 at 1.7 eV and 14 at 4.5 eV. For light polarised along c, the ε₂ of the transitions between bands is already over 1 at 0.3 eV, the lowest energy that is looked at, so no onset is given. A clear window, in which it stays under 1 just above the plasmon, is looked for only where the plasmon lies under 5 eV.", "At 633 nm, by axis, ε is 1.2 + 34i across c and 6.4 + 13i along c. Depending on the polarisation, it reflects 61% across c and 41% along c, a contrast of 21 points by the unrounded values.", "The absorption of a small sphere of it in water has no strong, clear peak between 0.5 and 5 eV, but rises to 46 μm² per μm³ by 5 eV. The sphere's plasmon needs ε₁ near −3.5 and a small ε₂.", "From 2.74 eV to 3.44 eV, ε₁ is negative for one polarisation and positive for another, and that is the widest of several such stretches. But to count as hyperbolic it has to be larger in size than ε₂ in both, and no such range is 0.05 eV wide. Within that stretch it comes nearest at 3.00 eV, where ε is −1.7 + 15i across c and 2.2 + 12i along c."]}, "run_times": {"this_property": ["r²SCAN single point with independent-particle optics (5 atoms, 600 k-points, 45 empty bands): 4.5 min on 4 vCPUs (AMD EPYC)."]}}